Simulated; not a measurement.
{"formula": "NaLi4I5", "space_group": "I4/mmm", "property": "effective masses", "method": {"name": "r²SCAN+rVV10 without spin–orbit coupling or phonons, as the bare bands' conductivity masses, averaged over each edge's carriers at 300 K", "program": "The DFT code and BoltzTraP2 26.3.1", "known_error": "In our tests against HSE06 with spin–orbit coupling, r²SCAN's mean masses were 8% off for the electrons of 12 semiconductors and 13% off for the holes of nine, which were mostly too light."}, "notes": ["A carrier's mass is the harmonic mean over directions.", "The distance to the next band is the least at one k-point, among the states within 0.1 eV of the edge.", "Spin–orbit coupling on its heavy atoms can change the masses markedly.", "Spin–orbit coupling splits a degenerate valence top, and can make the holes' density-of-states mass lighter.", "The remaining notes are on the crystal's structure and ground state.", "The gap of a halide in r²SCAN+rVV10 is typically 25 to 35% too narrow, by our tests.", "With spin–orbit coupling a gap in r²SCAN+rVV10 is usually too narrow, so it needn't be nearer the real one than the gap without."], "structure": {"cell": {"a": 4.303, "c": 30.162}, "sites": [["Na", "2a", 0, 0, 0], ["Li", "4e", 0, 0, 0.2014], ["Li", "4e", 0, 0, 0.3969], ["I", "2b", 0, 0, 0.5], ["I", "4e", 0, 0, 0.1043], ["I", "4e", 0, 0, 0.2989]], "relaxed_in": "r²SCAN+rVV10", "starting_structure": "a calculated one from the Alexandria database"}, "values": {"electron_mass_mₑ": 0.47, "electron_masses_by_direction_mₑ": {"in the ab plane": 0.41, "along c": 0.66}, "electron_density_of_states_mass_mₑ": 0.49, "effective_density_of_conduction_states_at_300_K_per_cm3": 8.7e+18, "conduction_bottom_at": "Γ", "distance_to_the_next_conduction_band_eV": 0.08, "hole_mass_mₑ": 1.5, "hole_masses_by_direction_mₑ": {"in the ab plane": 1.3, "along c": 2.1}, "hole_density_of_states_mass_mₑ": 5.3, "effective_density_of_valence_states_at_300_K_per_cm3": 3.1e+20, "valence_top_at": "Γ", "distance_to_the_next_valence_band_eV": 0.0}, "ground_state": {"method": "r²SCAN+rVV10", "program": "dft", "energy_above_hull_meV_per_atom": 11, "magnetic_order": "none"}, "notes_on_the_results": {"notes": ["Two bands meet at the valence top, to within 5 meV."]}, "run_times": {"this_property": ["r²SCAN+rVV10 single point with band energies (10 atoms, 49 k-points, bands at 30 k-points): 16 s on 4 vCPUs (Intel Xeon).", "r²SCAN+rVV10 single point with band energies, 5 runs (10 atoms, 49 k-points): from 10 s (bands at 130 k-points) to 29 s (bands at 320 k-points) on 16 vCPUs, summing to 85 s.", "BoltzTraP2, band interpolation and Boltzmann transport (10 atoms, 10 bands, 634 irreducible k-points): 18 s on 4 vCPUs (AMD EPYC).", "Together these used 25 vCPU-minutes."]}}